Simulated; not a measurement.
{"material": "amorphous Si₆₃C₂₃H₁₄ at 2.222 g/cm³", "nominal_atomic_percent": {"C": 23.0, "H": 14.0, "Si": 63.0}, "how_its_cells_were_made": "Learned potentials (NEPs) cooled 6 melts of about 113 atoms (starting temperature 2800 to 3400 K) at 6.2 to 100 K/ps, at the stated density. Of several coolings of each, the amorphous one of lowest energy was annealed by the learned potential PET-MAD. The amorphous ones were 1 from NEP89 and 5 from the NEP fitted to PBEsol. VASP, in r²SCAN+rVV10 without spin, then relaxed each glass's atoms at 0 K. Springs hindered gas molecules from forming while it was hot. The density is an input. So fast a quench leaves far more dangling bonds than a real film has, and the composition may really crystallise or unmix.", "cell": "Number 4 of 6. One cell's values scatter about the glass's.", "atoms_in_the_cell": {"C": 26, "H": 16, "Si": 71}, "structure": {"method": "A learned potential's quench, last relaxed in r²SCAN+rVV10 by our DFT code.", "cubic_cell_side_angstrom": 12.018, "positions_angstrom": {"C": [[7.72, 5.74, 9.67], [3.4, 6.65, 7.02], [6.0, 5.15, 7.23], [4.64, 9.51, 7.52], [8.27, 3.61, 11.78], [2.85, 6.17, 11.51], [1.1, 5.75, 8.8], [2.45, 8.47, 9.28], [0.07, 7.66, 11.01], [4.38, 7.34, 1.94], [5.11, 7.04, 9.57], [0.05, 5.63, 1.19], [6.69, 7.9, 0.01], [6.03, 5.22, 0.13], [8.59, 3.53, 8.37], [1.15, 3.57, 11.03], [3.97, 9.11, 11.53], [9.32, 6.71, 0.37], [10.62, 4.99, 10.4], [1.66, 8.39, 1.38], [3.76, 4.28, 9.19], [7.9, 4.77, 2.66], [6.23, 9.91, 9.76], [7.25, 7.86, 7.36], [4.19, 10.46, 2.11], [9.83, 7.88, 9.17]], "H": [[8.88, 0.85, 7.32], [6.85, 2.96, 4.41], [9.87, 0.5, 9.94], [7.85, 0.08, 9.22], [5.42, 9.1, 4.89], [2.13, 6.33, 3.22], [0.19, 3.6, 5.63], [0.51, 7.16, 5.51], [6.94, 11.17, 2.44], [2.04, 9.05, 6.59], [8.92, 9.79, 5.97], [8.65, 9.28, 1.35], [2.89, 8.47, 4.02], [4.29, 11.93, 11.82], [10.29, 11.68, 7.48], [3.9, 10.54, 3.16]], "Si": [[8.53, 6.84, 8.34], [11.65, 11.06, 7.44], [10.42, 6.79, 10.73], [9.71, 4.81, 7.37], [11.89, 9.74, 3.99], [5.57, 10.13, 5.98], [6.31, 3.35, 11.77], [4.96, 3.97, 6.13], [4.35, 6.27, 5.39], [2.73, 0.79, 5.2], [1.96, 2.78, 0.47], [2.89, 10.07, 10.3], [7.57, 6.43, 3.65], [11.57, 9.51, 11.44], [2.8, 1.26, 7.52], [7.96, 5.21, 0.81], [4.57, 5.8, 8.3], [5.37, 2.17, 1.61], [0.39, 11.7, 5.16], [4.26, 5.76, 0.86], [3.6, 3.68, 1.93], [3.6, 7.61, 10.5], [10.82, 1.16, 10.89], [11.56, 4.66, 8.81], [5.82, 9.48, 11.55], [3.4, 8.91, 1.26], [6.03, 1.83, 6.36], [0.65, 2.19, 2.63], [9.91, 6.71, 3.91], [9.45, 9.39, 10.3], [1.26, 6.91, 0.35], [7.73, 9.66, 6.87], [0.83, 7.58, 9.27], [11.26, 7.97, 5.46], [0.2, 2.54, 9.64], [11.99, 8.99, 1.73], [0.89, 11.48, 11.03], [9.79, 3.28, 5.49], [2.48, 2.87, 3.95], [11.95, 4.59, 2.77], [10.99, 1.5, 4.22], [5.07, 0.19, 4.96], [3.98, 0.12, 1.26], [1.92, 5.5, 7.08], [6.94, 4.38, 8.57], [8.89, 4.32, 10.14], [10.7, 6.93, 1.67], [5.86, 8.45, 8.57], [11.55, 4.3, 11.89], [8.34, 2.2, 7.02], [7.84, 10.61, 9.1], [9.62, 4.2, 3.35], [9.8, 2.61, 0.44], [7.19, 2.98, 2.96], [1.13, 4.57, 4.95], [4.97, 1.08, 8.37], [1.02, 0.49, 8.82], [3.08, 8.48, 7.5], [1.67, 0.57, 1.04], [3.35, 7.14, 3.49], [11.2, 8.58, 7.91], [5.24, 3.11, 9.66], [8.46, 8.37, 0.17], [6.22, 7.81, 1.95], [4.75, 10.81, 8.94], [9.26, 1.84, 2.6], [6.43, 6.47, 10.81], [2.27, 4.9, 10.19], [6.03, 10.16, 1.83], [6.54, 6.58, 6.06], [3.09, 3.54, 7.55]]}}, "density": {"method": "It's an input.", "g_per_cm3": 2.22}, "pressure": {"method": "The static pressure at that density, in r²SCAN+rVV10 by our DFT code.", "known_error": "It was within 1.5 GPa of VASP's in 19 films. It depends on the quench, and isn't a prediction of a deposited film's stress.", "gpa": -3.6}, "thermal_conductivity": {"method": "Calculated by the harmonic theory of Allen and Feldman, in r²SCAN+rVV10 without spin, by our plane-wave PAW DFT code. That relaxed the cell's atoms again at its volume, to 0.003 eV/Å, and found its force constants by perturbation theory, at 500 eV and the k-point (¼, ¼, ¼). They were interpolated to 4×4×4 wavevectors. The long-ranged forces of the Born charges are left out in this cell, where the filled and empty levels at that k-point, which may be a defect's, lie within 0.5 eV, and the levels there are smeared by 0.05 eV. A mode's diffusivity sums its couplings to the others by the heat flux, and we gave that sum's delta function a Gaussian's standard deviation of 1.3 meV, which is four spacings of the lower half of the modes. The modes have Bose–Einstein statistics, and the structure is frozen at every temperature. Anharmonicity, the long free paths of sound waves, any electrons' heat and a film's interfaces are left out.", "known_error": "It failed its check, and can read far too low. For 17 films of silicon nitride, silicon and carbon at room temperature, it gave a median 0.7 of the measured value, and 0.4 to 1.0 for eight in ten. It told them apart no better than one constant does. Hydrogenated silicon came out at a third of the measured value, and a bulk diamond-like carbon at under a tenth. Three carbon films read 0.8 to 1.5 at room temperature, and 0.4 to 0.9 at 100 K.", "cautions": ["Some of these results are doubtful; see the notes after them."], "at_300_k_w_per_m_k": 0.609, "along_x_y_and_z_at_300_k_w_per_m_k": [0.723, 0.523, 0.582], "by_temperature_w_per_m_k": {"100 K": 0.315, "150 K": 0.444, "200 K": 0.524, "250 K": 0.576, "300 K": 0.609, "400 K": 0.649, "500 K": 0.67, "600 K": 0.682}, "notes_on_the_results": {"cautions": ["In this cell, halving or doubling the Gaussian changes the value at 100 K by 13%."]}}, "run_times": ["r²SCAN+rVV10 relaxation, perturbation theory and Allen–Feldman sums in our DFT code (113 atoms): 1,016 s on 16 vCPUs (AMD EPYC)."]}